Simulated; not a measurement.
{"formula": "Ag3Sn2Ge3P6", "space_group": "I-43m", "property": "band gap", "method": {"name": "HSE06, without phonons or spin–orbit coupling, but for the values that name the coupling", "program": "dft", "known_error": "In our tests on 80 compounds of Cu or Ag, HSE06 missed the measured gap by 0.35 eV on average, and was usually too narrow."}, "notes": ["HSE06's band edges were sought on its k-mesh, at points where the ground state's bands lie at or near their edges, and where its own levels pointed to a narrower gap. So a place that symmetry doesn't fix is usually taken from those bands, and is only rough.", "The change that spin–orbit coupling makes to the gap is from HSE06 made self-consistent with it.", "Coordinates of k are in the reciprocal axes of the conventional cell."], "caution": "The crystal's structure or ground state is in some doubt; see the notes after the results.", "structure": {"cell": {"a": 10.541}, "sites": [["Ag", "12e", 0.1941, 0, 0], ["Sn", "8c", 0.2064, 0.2064, 0.2064], ["Ge", "12d", 0.25, 0.5, 0], ["P", "24g", 0.1253, 0.1253, 0.6341]], "relaxed_in": "r²SCAN", "starting_structure": "a measured one from the Crystallography Open Database"}, "values": {"band_gap_eV": 0.5, "gap_type": "indirect, but nearly direct", "valence_top_at": "near k = (0.72, 0.22, 0.17)", "conduction_bottom_at": "near k = (0.71, 0, 0)", "least_direct_gap_eV": 0.53, "least_direct_gap_at": "near k = (0.69, 0.02, 0)", "band_gap_with_spin_orbit_eV": 0.49, "gap_type_with_spin_orbit": "indirect", "least_direct_gap_with_spin_orbit_eV": 0.52}, "ground_state": {"method": "r²SCAN", "program": "dft", "energy_above_hull_meV_per_atom": 0, "band_gap_eV": 0.33, "band_gap_with_spin_orbit_eV": 0.32, "magnetic_order": "none"}, "notes_on_the_results": {"notes": ["At their nearest, the two edges' k-points lie 0.17 Å⁻¹ apart.", "The coupling changes the ground state's gap, and its direct gaps on average, by so little that the bands are taken not to be inverted by it.", "The remaining notes are on the crystal's structure and ground state.", "The ground state's band edges weren't searched for again with spin–orbit coupling, so its gap with that may be too wide."]}, "run_times": {"this_property": ["HSE06 single point with band energies (28 atoms, 3×3×3 k-mesh, bands at 5 k-points): 86 s on 32 vCPUs (AMD EPYC).", "HSE06 single point with band energies (28 atoms, 2×2×2 k-mesh, bands at 3 k-points): 55 s on 16 vCPUs (AMD EPYC).", "HSE06+SOC single point with band energies (28 atoms, 3×3×3 k-mesh, bands at 3 k-points): 39 min on 8 vCPUs (AMD EPYC).", "Together these used 6.3 vCPU-hours."]}}